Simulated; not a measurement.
{"formula": "YOCl", "space_group": "R-3m", "property": "spin–orbit splittings at the band edges", "method": {"name": "r²SCAN with spin–orbit coupling", "program": "dft", "known_error": "In our tests on 11 semiconductors with no atom heavier than tellurium, r²SCAN's split-off energies were typically 5% under the measured ones (in Carrier and Wei, arXiv:cond-mat/0403409), while its gaps are usually too narrow, and its spin splittings have had only one test against measurement (Sakano et al., arXiv:1205.3005)."}, "notes": ["The bands, and so the gap, were made self-consistent with spin–orbit coupling, with no atom moved.", "The crystal has an inversion, which with time reversal keeps every level twofold, so no band's spins are split.", "Coordinates of k are in the reciprocal axes of the conventional cell.", "The remaining notes are on the crystal's structure and ground state.", "The gap in r²SCAN+rVV10 is typically 20 to 30% too narrow, by our tests."], "structure": {"cell": {"a": 3.782, "c": 27.903}, "sites": [["Y", "6c", 0, 0, 0.2178], ["O", "6c", 0, 0, 0.1364], ["Cl", "6c", 0, 0, 0.387]], "relaxed_in": "r²SCAN+rVV10", "starting_structure": "a calculated one from the Materials Project"}, "values": {"r²SCAN_gap_without_the_coupling_eV": 4.78, "r²SCAN_gap_with_the_coupling_eV": 4.78, "valence_top_at": "Γ", "conduction_bottom_at": "near k = (0.33, 0.33, 0)", "valence_spin_splitting_meV": 0, "valence_spin_splitting_coefficient_α_eV_Å": 0, "conduction_spin_splitting_meV": 0, "conduction_spin_splitting_coefficient_α_eV_Å": 0}, "ground_state": {"method": "r²SCAN+rVV10", "program": "dft", "energy_above_hull_meV_per_atom": 0, "magnetic_order": "none"}, "notes_on_the_results": {"notes": ["Without the coupling, neither edge is a threefold level that lies clear of the other bands, so no split-off energy is given."]}, "run_times": {"this_property": ["r²SCAN single point, 2 runs (6 atoms): 6 s (100 k-points) and 10 s (432 k-points) on 4 vCPUs (AMD EPYC).", "r²SCAN single point with band energies, 2 runs (6 atoms, 100 k-points): 6 s (bands at 33 k-points) and 8 s (bands at 81 k-points) on 4 vCPUs (AMD EPYC).", "r²SCAN+SOC single point with band energies (6 atoms, 100 k-points, with a search for the band edges over many further k-points): 6 s on 16 vCPUs (AMD EPYC).", "Together these used 3.6 vCPU-minutes."]}}